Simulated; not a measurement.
{"formula": "Sr4Cr3O9", "space_group": "P1", "property": "band gap and magnetic moments under pressure", "method": {"name": "r²SCAN+U (U = 1 eV on Cr), from cells of slightly less and more volume with the shape and atoms relaxed, at 0 K", "program": "dft", "known_error": "In our tests of r²SCAN on nine mostly stiff crystals without moments, the gap's dE/d ln V was on average 1.0 eV from the measured one and its dE/dP 7 meV per GPa, though a soft crystal's error per GPa can be many times that, and those tests say nothing of a magnet's slopes."}, "notes": ["The remaining notes are on the crystal's structure and ground state.", "In our tests on oxides, the gap in r²SCAN with a U missed measured ones by 0.5 eV on average, and was about as often too wide as too narrow.", "r²SCAN+U can choose the wrong magnetic order, or give one to a crystal that really has none.", "With a U, an order of the d orbitals can distort a crystal far more than it really does."], "caution": "Some of these results are doubtful; see the notes after them.", "values": {"gap_slope_with_pressure_meV_per_GPa": null, "gap_slope_with_log_volume_eV": null, "least_direct_gap_slope_with_log_volume_eV": null, "log_moment_slope_with_log_volume": null, "hydrostatic_bulk_modulus_GPa": null}, "structure": {"cell": {"a": 7.762, "b": 9.66, "c": 9.662, "alpha": 60.03, "beta": 89.86, "gamma": 89.9}, "sites": [["Sr", "1a", 0, 0, 0], ["Sr", "1a", 0.0001, 0.2684, 0.3628], ["Sr", "1a", 0.2414, 0.9414, 0.3888], ["Sr", "1a", 0.2444, 0.3038, 0.6676], ["Sr", "1a", 0.2438, 0.6618, 0.0311], ["Sr", "1a", 0.4989, 0.3181, 0.3636], ["Sr", "1a", 0.4989, 0.9528, 0.0456], ["Sr", "1a", 0.5039, 0.6409, 0.6791], ["Sr", "1a", 0.7547, 0.3325, 0.6963], ["Sr", "1a", 0.7555, 0.608, 0.0587], ["Sr", "1a", 0.7572, 0.9673, 0.3374], ["Sr", "1a", 0.9982, 0.637, 0.7289], ["Cr", "1a", 0.1096, 0.9677, 0.6993], ["Cr", "1a", 0.2261, 0.3035, 0.0241], ["Cr", "1a", 0.3363, 0.6376, 0.3621], ["Cr", "1a", 0.4361, 0.9698, 0.6945], ["Cr", "1a", 0.5591, 0.3051, 0.0301], ["Cr", "1a", 0.6616, 0.6368, 0.3637], ["Cr", "1a", 0.7697, 0.9735, 0.6987], ["Cr", "1a", 0.8865, 0.2998, 0.0314], ["Cr", "1a", 0.999, 0.6307, 0.3642], ["O", "1a", 0.0466, 0.1383, 0.1825], ["O", "1a", 0.0519, 0.3114, 0.8694], ["O", "1a", 0.0569, 0.4458, 0.0431], ["O", "1a", 0.1651, 0.6321, 0.5154], ["O", "1a", 0.1695, 0.4865, 0.3555], ["O", "1a", 0.1696, 0.7917, 0.2146], ["O", "1a", 0.269, 0.1192, 0.5244], ["O", "1a", 0.2709, 0.797, 0.7182], ["O", "1a", 0.2721, 0.9921, 0.8471], ["O", "1a", 0.3849, 0.1383, 0.1479], ["O", "1a", 0.3882, 0.3571, 0.859], ["O", "1a", 0.3919, 0.4227, 0.0801], ["O", "1a", 0.4984, 0.4785, 0.5221], ["O", "1a", 0.4985, 0.797, 0.3615], ["O", "1a", 0.5004, 0.6379, 0.2032], ["O", "1a", 0.6053, 0.1377, 0.6532], ["O", "1a", 0.6046, 0.9295, 0.5705], ["O", "1a", 0.6084, 0.8436, 0.8598], ["O", "1a", 0.7238, 0.1527, 0.0066], ["O", "1a", 0.7258, 0.28, 0.2023], ["O", "1a", 0.7277, 0.4755, 0.8809], ["O", "1a", 0.827, 0.6445, 0.5125], ["O", "1a", 0.8293, 0.4787, 0.3714], ["O", "1a", 0.8317, 0.7835, 0.2106], ["O", "1a", 0.9404, 0.9554, 0.5541], ["O", "1a", 0.9436, 0.1294, 0.6867], ["O", "1a", 0.9485, 0.817, 0.8612]], "relaxed_in": "r²SCAN+U (U = 1 eV on Cr)", "starting_structure": "a calculated one from the Materials Project"}, "ground_state": {"method": "r²SCAN+U", "program": "dft", "energy_above_hull_meV_per_atom": 10, "band_gap_eV": 1.06, "magnetic_order": "antiferromagnetic"}, "notes_on_the_results": {"notes": ["Under pressure the structure rearranges, with atoms moving by up to 0.40 Å, so the numbers that follow may be far off, and don't count as results. With 2% less and more volume (steps of 0.02 in ln V), and the shape and atoms relaxed, in the same magnetic order, the pressure changes by +2.15 and −2.11 GPa, which is a bulk modulus of 106 GPa. Each 1% of volume changes a by 0.23%, b by 0.40% and c by 0.37%, and the angles too. The r²SCAN+U gap changes by −44 meV when squeezed and by +27 meV when stretched. Those make no single slope. The squeezed side alone gives a dE/d ln V of 2.21 eV and the stretched side 1.37, and neither counts as a result. The least direct gap changes by −45 meV when squeezed and by +28 meV when stretched. Those make no single slope. The squeezed side alone gives a dE/d ln V of 2.24 eV and the stretched side 1.38, and neither counts as a result. The integral of the spin density's size, which is 0.52 μB per atom, changes by −0.49% when squeezed and by +0.50% when stretched, so d ln m/d ln V is 0.25.", "Its elastic constants didn't settle whether the structure is mechanically stable, and these results are for it with its symmetry kept.", "The remaining notes are on the crystal's structure and ground state.", "The crystal's structure is within 0.1 Å of space group C2.", "The crystal's relaxation began in space group P3 with 48 atoms in the primitive cell, and didn't keep that symmetry."]}, "run_times": {"this_property": ["r²SCAN+U relaxation in a fixed cell, 11 runs (96 atoms, 36 k-points, spin-polarised): from 17 min (6 steps) to 48 min (18 steps) on 32 vCPUs (AMD EPYC), summing to 5.8 h.", "r²SCAN+U single point with band energies, 3 runs (96 atoms, 36 k-points, spin-polarised): from 9.7 min (bands at 35 k-points) to 14 min (bands at 36 k-points) on 16 vCPUs (AMD EPYC), summing to 36 min.", "Together these used 194 vCPU-hours."]}}